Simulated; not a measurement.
{"formula": "Sr2Ta2O7", "space_group": "Fd-3m", "property": "elastic stiffness", "method": {"name": "r²SCAN, from the stresses under strains of about 1% with the atoms relaxed, at 0 K", "program": "dft", "known_error": "In our tests of r²SCAN on semiconductors and insulators without moments, the bulk modulus was typically 6% from the measured one (167 crystals), and the shear modulus 4%, mostly too high (57)."}, "notes": ["The constants are the independent ones, in Voigt's notation.", "The first three moduli are a polycrystal's, as Hill's means of Reuss's and Voigt's bounds, and they give the sound speeds and the Debye temperature. The hydrostatic bulk modulus is a single crystal's, in the limit of zero pressure. The minimum conductivity is Cahill's estimate of what vibrations alone would carry in the same solid fully disordered, at high temperature, and isn't the crystal's.", "An elastically stable crystal can still have unstable vibrations.", "The values leave out spin–orbit coupling.", "The remaining notes are on the crystal's structure and ground state.", "The gap in r²SCAN is typically 20 to 30% too narrow, by our tests."], "caution": "The crystal's structure or ground state is in some doubt; see the notes after the results.", "structure": {"origin_choice": 2, "cell": {"a": 10.64}, "sites": [["Sr", "16c", 0, 0, 0], ["Ta", "16d", 0.5, 0.5, 0.5], ["O", "8a", 0.125, 0.125, 0.125], ["O", "48f", 0.4378, 0.125, 0.125]], "relaxed_in": "r²SCAN", "starting_structure": "a guess, made by putting other elements into another crystal's structure, and relaxing or resizing it with learned potentials"}, "values": {"bulk_modulus_GPa": 168, "shear_modulus_GPa": 105, "young_modulus_GPa": 260, "poisson_ratio": 0.24, "elastically_stable": true, "elastic_constants_GPa": {"C11": 281, "C12": 111, "C44": 120}, "density_g_per_cm3": 7.16, "hydrostatic_bulk_modulus_GPa": 168, "bulk_modulus_bounds_GPa": [168, 168], "shear_modulus_bounds_GPa": [103, 106], "universal_anisotropy_index": 0.15, "bulk_over_shear_modulus": 1.6, "young_moduli_along_x_y_z_GPa": [218, 218, 218], "linear_compressibilities_along_x_y_z_per_TPa": [1.99, 1.99, 1.99], "longitudinal_sound_speed_km_per_s": 6.55, "transverse_sound_speed_km_per_s": 3.82, "mean_sound_speed_km_per_s": 4.24, "debye_temperature_K": 528, "minimum_lattice_thermal_conductivity_W_per_m_K": 1.4}, "ground_state": {"method": "r²SCAN", "program": "dft", "energy_above_hull_meV_per_atom": 56, "magnetic_order": "none"}, "notes_on_the_results": {"notes": ["The remaining notes are on the crystal's structure and ground state.", "The crystal lies 56 meV per atom above another structure of this formula, one from the Materials Project in space group Cmc2_1."]}, "run_times": {"this_property": ["r²SCAN relaxation in a fixed cell for the elastic constants, 2 runs (22 atoms, 4×4×4 k-mesh, 4 steps): 11 to 14 s each on 16 vCPUs (AMD EPYC).", "r²SCAN relaxation in a fixed cell for the elastic constants (22 atoms, 4×4×4 k-mesh, 1 step): 8 s on 4 vCPUs (AMD EPYC).", "Together these used 7.2 vCPU-minutes."]}}